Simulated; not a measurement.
{"formula": "Sr3CaSe4", "space_group": "Cmmm", "property": "Seebeck coefficient against doping and temperature", "of": {"carriers": "electrons"}, "method": {"name": "Boltzmann equation at a constant relaxation time, on r²SCAN's bands with spin–orbit coupling and without rVV10", "program": "The DFT code and BoltzTraP2 26.3.1", "known_error": "In our only tests with gaps over 1 eV in r²SCAN, on three oxides and TiCoSb, whose gaps reach 2.2 eV, it fell short of all 14 measured coefficients, typically by a third."}, "notes": ["BoltzTraP2 interpolated the bands from 220 k-points that symmetry leaves distinct, and misses further points near the edges by about 2 meV.", "Each mass is that of one parabolic band with as many electrons and the same conductivity or Seebeck coefficient.", "The values without an axis are for grains of all orientations side by side.", "While one sign of carrier conducts, the coefficient depends on how the relaxation time changes with energy, and not on its length. The second set of values has scattering in proportion to the density of states, which in doped crystals missed measurements by more, nearly always falling short, and sometimes had the wrong sign.", "The highest power factor is sought among the dopings of 10¹⁷ to 10²¹ per cm³ that give the coefficient the carriers' own sign, and leave the Fermi level within 0.5 eV of the gap.", "Doping only moves the Fermi level in the static crystal's bands, which is crude at 10²¹ per cm³. Phonon drag and polarons are left out, and whether the crystal can be so doped or so heated isn't calculated.", "The remaining notes are on the crystal's structure and ground state.", "The gap in r²SCAN+rVV10 is typically 20 to 30% too narrow, by our tests."], "values": {"net_doping_per_cm3": [1e+18, 1e+19, 1e+20, 1e+21], "seebeck_coefficient_microvolt_per_K": {"300 K": [-493, -297, -123, -31], "600 K": [-583, -386, -197, -61], "900 K": [-636, -438, -245, -89]}, "seebeck_coefficient_with_scattering_by_density_of_states_microvolt_per_K": {"300 K": [-434, -244, -89, -17], "600 K": [-532, -336, -154, -36], "900 K": [-586, -389, -199, -57]}, "seebeck_coefficient_by_axis_microvolt_per_K": {"a": {"300 K": [-494, -298, -124, -30], "600 K": [-584, -386, -197, -60], "900 K": [-637, -439, -246, -89]}, "b": {"300 K": [-490, -295, -122, -31], "600 K": [-582, -384, -196, -61], "900 K": [-635, -438, -245, -89]}, "c": {"300 K": [-494, -298, -123, -31], "600 K": [-584, -386, -197, -62], "900 K": [-637, -439, -246, -90]}}, "conductivity_over_relaxation_time_1e18_per_ohm_m_s": {"300 K": [0.068, 0.69, 6.8, 63], "600 K": [0.068, 0.68, 6.7, 62], "900 K": [0.067, 0.66, 6.6, 62]}, "conductivity_over_relaxation_time_by_axis_1e18_per_ohm_m_s": {"a": {"300 K": [0.068, 0.68, 6.8, 63], "600 K": [0.067, 0.67, 6.7, 62], "900 K": [0.066, 0.66, 6.6, 62]}, "b": {"300 K": [0.071, 0.71, 6.9, 63], "600 K": [0.069, 0.69, 6.8, 63], "900 K": [0.067, 0.67, 6.7, 62]}, "c": {"300 K": [0.067, 0.67, 6.8, 62], "600 K": [0.067, 0.67, 6.6, 62], "900 K": [0.066, 0.66, 6.5, 62]}}, "fermi_level_above_the_conduction_band_bottom_eV": {"300 K": [-0.08, -0.01, 0.08, 0.35], "600 K": [-0.22, -0.09, 0.05, 0.35], "900 K": [-0.37, -0.19, 0.0, 0.33]}, "conductivity_mass_in_electron_masses": {"300 K": [0.41, 0.41, 0.41, 0.45], "600 K": [0.42, 0.42, 0.42, 0.45], "900 K": [0.42, 0.42, 0.43, 0.45]}, "seebeck_mass_in_electron_masses": {"300 K": [0.99, 1.0, 1.0, 1.0], "600 K": [1.0, 1.0, 1.0, 1.0], "900 K": [1.0, 1.0, 1.0, 1.1]}, "highest_power_factor_over_relaxation_time_1e10_W_per_m_K2_s": {"300 K": 10, "600 K": 29, "900 K": 52}, "doping_at_that_power_factor_per_cm3": {"300 K": 9e+19, "600 K": 2e+20, "900 K": 5e+20}, "seebeck_coefficient_at_that_power_factor_microvolt_per_K": {"300 K": -130, "600 K": -134, "900 K": -132}, "gap_of_these_bands_eV": 2.46}, "structure": {"cell": {"a": 8.717, "b": 12.323, "c": 4.357}, "sites": [["Sr", "2a", 0, 0, 0], ["Sr", "4f", 0.25, 0.25, 0.5], ["Ca", "2b", 0.5, 0, 0], ["Se", "4h", 0.2585, 0, 0.5], ["Se", "4i", 0, 0.2544, 0]], "relaxed_in": "r²SCAN+rVV10", "starting_structure": "a calculated one from the Alexandria database"}, "ground_state": {"method": "r²SCAN+rVV10", "program": "dft", "energy_above_hull_meV_per_atom": 12, "magnetic_order": "none"}, "notes_on_the_results": {"notes": ["The bands have a gap of 2.46 eV, against a gap of 2.59 eV without spin–orbit coupling.", "Within 0.3 eV of their bottom, the conduction bands have minima at the zone-boundary point k = (0, 1, 0.5) (one valley, shared by 2 bands) and at Γ (one valley, 0.01 eV higher). Here k is in the reciprocal axes of the conventional cell. Valleys with a barrier of under 15 meV between them count as one."]}, "run_times": {"this_property": ["r²SCAN single point, 2 runs (8 atoms): 7 s (54 k-points) and 12 s (180 k-points) on 4 vCPUs (AMD EPYC).", "r²SCAN single point with band energies, 2 runs (8 atoms, 54 k-points): 18 s (bands at 31 k-points) and 25 s (bands at 72 k-points) on 4 vCPUs (AMD EPYC).", "r²SCAN+SOC single point with band energies, 3 runs (8 atoms, 54 k-points): from 15 s (bands at 42 k-points) to 43 s (bands at 117 k-points) on 16 vCPUs (Intel Xeon), summing to 93 s.", "BoltzTraP2, band interpolation and Boltzmann transport (8 atoms, 9 bands, 220 irreducible k-points): 5 s on 4 vCPUs (AMD EPYC).", "BoltzTraP2, band interpolation and search for valleys (8 atoms, 9 bands, 220 irreducible k-points): 2 s on 4 vCPUs (AMD EPYC).", "Together these used 29 vCPU-minutes."]}}